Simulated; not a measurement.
{"material": "amorphous SrO on InAs", "family": "amorphous insulators on silicon, germanium and other cubic channels", "design": {"channel": "InAs", "host": "Sr", "guest": null, "share": 0.1, "nitrogen": 0}, "what": "one periodic stack of amorphous SrO and InAs(001), with two interfaces", "formula": "In48Sr75As40O87", "method": "A stack is periodic, with two abrupt interfaces on InAs(001), and has no native oxide, interlayer, hydrogen or fixed charge. Both of the channel's faces end in In. The insulator has just enough extra anions to take the electrons of the faces' cut bonds. The insulator was melted and quenched between the faces by the learned potential PET-MAD, with every mass set to 25 u, under restraints that keep the channel whole, its back bonds free of anions, the anions apart and the film unpolarised. Then r²SCAN relaxed it for up to about eight steps at one k-point, with the channel's inner planes held, and lined up the two sides by the potentials at their atoms. The insulator's edges are medians over 6 cells of the glass alone, which PET-MAD quenched and r²SCAN relaxed. They are from PBE0 with 1/ε∞ of exact exchange, in one snapshot of PET-MAD's zero-point and 300 K vibrations. The channel's edges are HSE06's at r²SCAN's lattice, with the valence edge raised as spin–orbit coupling raises r²SCAN's. The code is our DFT code, but for the channel's lattice and spin–orbit shift and the glass's ε∞, which are VASP's.", "check_against_measurements": {"summary": "This method failed its check, against internal photoemission from one group on 12 channels and photoemission from seven groups on silicon. Between channels, a change in the insulator's conduction edge over the channel's valence edge was 0.68 eV off (root mean square), where 0.5 was allowed and predicting no change gives 0.70. A change of insulator was 0.69 eV off for electrons, against 0.64, and 0.87 for holes, against 0.92. Without silica, both were about twice as far off as predicting no change. Against internal photoemission, the conduction edges of insulators other than silica lay 0.5 eV too low on silicon, on average, and 0.5 eV too high on germanium. Barriers for holes were 0.7 eV too high on average, and Al₂O₃'s and HfO₂'s on silicon 0.9 to 2.3 eV too high. Nine of the alloy channels weren't compared, SiGe among them. The channel's gap, which the barrier for electrons subtracts, is unchecked, as are the density, the permittivity and the bonds.", "properties": {}}, "caveats": ["The potential feels no long-range field, and it sets where the ions near the interface end up, and so the interface's dipole. Melting eight pairs again in r²SCAN moved their mean barriers by up to 0.7 eV, and the standard errors leave that out.", "A stack has a gap if r²SCAN gives it over 0.3 eV at its one k-point. The others are averaged in, and the mean is unsound if they are the majority.", "By our own rule, a cell is partly crystallised if its cations' strongest Bragg peak is over half a perfect crystal's. Glassy ones have 0.15 to 0.4 of it, and some lie between.", "The hybrid's gaps of these glasses can miss those of real films by about 2 eV either way. Silica's is 9.9 eV against a measured 8.9 (Afanas'ev and Stesmans, 2000)."], "this_stack": {"electron_barrier_ev": 2.477, "hole_barrier_ev": 1.412, "r2scan_gap_at_one_k_point_ev": 0.992}, "mean_of_all_stacks": {"electron_barrier_ev": 2.475, "hole_barrier_ev": 1.414, "percent_with_a_gap": 90.0}, "partly_crystallised": false, "strongest_bragg_peak_of_the_cations": 0.324, "mean_atom_of_the_channel_faces": {"bonds_to_insulator_anions": 2.125, "bonds_to_insulator_cations": 0.0, "bonds_along_the_face": 0.0, "share_with_under_four_bonds": 0.0}, "largest_force_left_ev_angstrom": 0.192, "quench_ps": 13.8, "structure_from_learned_potential": {"lattice_angstrom": [[12.219, 0.0, 0.0], [0.0, 12.219, 0.0], [0.0, 0.0, 41.121]], "sites_fractional": [["In", 0.9959, 0.0012, 0.3775], ["In", 0.2629, 0.2601, 0.3658], ["In", 0.0044, 0.548, 0.385], ["In", 0.2408, 0.7622, 0.3698], ["In", 0.5418, 0.0253, 0.3739], ["In", 0.7563, 0.2499, 0.3733], ["In", 0.4997, 0.4978, 0.3641], ["In", 0.8037, 0.7633, 0.3847], ["As", 0.1132, 0.3855, 0.3388], ["As", 0.3866, 0.117, 0.3357], ["As", 0.1175, 0.8877, 0.3348], ["As", 0.3798, 0.644, 0.3349], ["As", 0.6379, 0.3733, 0.333], ["As", 0.8827, 0.1275, 0.337], ["As", 0.648, 0.8749, 0.3403], ["As", 0.8773, 0.6281, 0.3374], ["In", 0.0056, 0.2559, 0.2982], ["In", 0.2525, 0.0016, 0.2969], ["In", 0.9993, 0.7502, 0.2975], ["In", 0.2484, 0.4994, 0.2993], ["In", 0.5016, 0.2509, 0.2969], ["In", 0.7523, 0.0021, 0.2984], ["In", 0.5136, 0.7654, 0.2984], ["In", 0.7572, 0.5058, 0.2967], ["As", 0.125, 0.125, 0.26], ["As", 0.375, 0.375, 0.26], ["As", 0.125, 0.625, 0.26], ["As", 0.375, 0.875, 0.26], ["As", 0.625, 0.125, 0.26], ["As", 0.875, 0.375, 0.26], ["As", 0.625, 0.625, 0.26], ["As", 0.875, 0.875, 0.26], ["In", 0.0, 0.0, 0.2229], ["In", 0.25, 0.25, 0.2229], ["In", 0.0, 0.5, 0.2229], ["In", 0.25, 0.75, 0.2229], ["In", 0.5, 0.0, 0.2229], ["In", 0.75, 0.25, 0.2229], ["In", 0.5, 0.5, 0.2229], ["In", 0.75, 0.75, 0.2229], ["As", 0.125, 0.375, 0.1857], ["As", 0.375, 0.125, 0.1857], ["As", 0.125, 0.875, 0.1857], ["As", 0.375, 0.625, 0.1857], ["As", 0.625, 0.375, 0.1857], ["As", 0.875, 0.125, 0.1857], ["As", 0.625, 0.875, 0.1857], ["As", 0.875, 0.625, 0.1857], ["In", 0.0, 0.25, 0.1486], ["In", 0.25, 0.0, 0.1486], ["In", 0.0, 0.75, 0.1486], ["In", 0.25, 0.5, 0.1486], ["In", 0.5, 0.25, 0.1486], ["In", 0.75, 0.0, 0.1486], ["In", 0.5, 0.75, 0.1486], ["In", 0.75, 0.5, 0.1486], ["As", 0.125, 0.125, 0.1114], ["As", 0.375, 0.375, 0.1114], ["As", 0.125, 0.625, 0.1114], ["As", 0.375, 0.875, 0.1114], ["As", 0.625, 0.125, 0.1114], ["As", 0.875, 0.375, 0.1114], ["As", 0.625, 0.625, 0.1114], ["As", 0.875, 0.875, 0.1114], ["In", 0.0018, 0.0006, 0.0742], ["In", 0.2488, 0.2518, 0.0735], ["In", 0.0003, 0.5033, 0.0736], ["In", 0.2494, 0.7497, 0.0747], ["In", 0.5001, 0.0018, 0.0741], ["In", 0.7531, 0.2468, 0.0742], ["In", 0.5047, 0.4993, 0.0745], ["In", 0.7556, 0.743, 0.0744], ["As", 0.1321, 0.387, 0.0358], ["As", 0.3771, 0.1293, 0.035], ["As", 0.1327, 0.882, 0.0363], ["As", 0.3852, 0.6336, 0.0388], ["As", 0.6361, 0.3773, 0.0361], ["As", 0.8849, 0.1303, 0.0354], ["As", 0.6357, 0.877, 0.0394], ["As", 0.8846, 0.6305, 0.0321], ["In", 0.0102, 0.2622, 0.9991], ["In", 0.2721, 0.9896, 0.9974], ["In", 0.9985, 0.7848, 0.9963], ["In", 0.276, 0.5027, 0.0008], ["In", 0.4915, 0.2708, 0.0005], ["In", 0.7657, 0.9905, 0.0019], ["In", 0.4936, 0.7772, 0.0027], ["In", 0.7908, 0.4677, 0.9983], ["O", 0.5428, 0.4802, 0.4126], ["O", 0.1981, 0.2972, 0.7445], ["O", 0.0869, 0.5977, 0.615], ["Sr", 0.0684, 0.5431, 0.9377], ["Sr", 0.1801, 0.0098, 0.6465], ["O", 0.8067, 0.9583, 0.8546], ["Sr", 0.7494, 0.5527, 0.897], ["Sr", 0.8519, 0.5905, 0.6103], ["Sr", 0.2649, 0.0324, 0.4239], ["O", 0.4087, 0.6184, 0.6122], ["O", 0.5522, 0.8496, 0.6142], ["Sr", 0.2663, 0.8116, 0.7169], ["O", 0.5298, 0.5556, 0.8989], ["Sr", 0.4982, 0.9485, 0.6653], ["O", 0.2936, 0.1327, 0.6762], ["O", 0.2598, 0.5806, 0.9577], ["O", 0.0297, 0.9529, 0.5304], ["Sr", 0.0216, 0.7663, 0.6418], ["Sr", 0.3349, 0.5409, 0.8848], ["O", 0.0659, 0.1785, 0.6307], ["O", 0.4246, 0.9551, 0.7337], ["Sr", 0.0136, 0.1178, 0.4965], ["Sr", 0.7373, 0.0937, 0.5222], ["Sr", 0.5084, 0.5002, 0.4721], ["O", 0.5155, 0.2709, 0.4702], ["Sr", 0.0151, 0.6556, 0.7763], ["O", 0.8224, 0.8828, 0.7371], ["Sr", 0.3459, 0.2169, 0.6217], ["O", 0.8292, 0.7179, 0.6543], ["O", 0.5306, 0.2502, 0.6003], ["Sr", 0.9577, 0.0937, 0.8554], ["O", 0.9863, 0.8031, 0.813], ["O", 0.6444, 0.1441, 0.3978], ["O", 0.2155, 0.981, 0.9513], ["Sr", 0.8574, 0.4413, 0.688], ["O", 0.6812, 0.5258, 0.5914], ["Sr", 0.7776, 0.7049, 0.7088], ["O", 0.9389, 0.4936, 0.8933], ["O", 0.7243, 0.523, 0.9556], ["Sr", 0.8336, 0.9248, 0.7942], ["Sr", 0.7283, 0.3077, 0.4685], ["Sr", 0.8421, 0.3073, 0.5721], ["Sr", 0.2575, 0.4558, 0.7812], ["O", 0.8941, 0.8942, 0.4042], ["O", 0.2526, 0.3887, 0.622], ["O", 0.3367, 0.1437, 0.8995], ["Sr", 0.0607, 0.6336, 0.5597], ["Sr", 0.34, 0.4598, 0.573], ["O", 0.061, 0.4398, 0.6744], ["Sr", 0.5225, 0.5097, 0.9536], ["Sr", 0.5288, 0.7592, 0.9032], ["Sr", 0.9727, 0.9909, 0.7162], ["O", 0.0699, 0.252, 0.8576], ["O", 0.097, 0.2979, 0.4839], ["Sr", 0.5527, 0.6439, 0.5702], ["Sr", 0.7423, 0.2239, 0.9504], ["O", 0.9045, 0.6516, 0.4159], ["Sr", 0.5868, 0.6691, 0.6508], ["Sr", 0.8504, 0.85, 0.5453], ["O", 0.3313, 0.7625, 0.8944], ["Sr", 0.2544, 0.7747, 0.9471], ["O", 0.0667, 0.4649, 0.7899], ["O", 0.8703, 0.1398, 0.9128], ["O", 0.0626, 0.9552, 0.8845], ["Sr", 0.2691, 0.2732, 0.939], ["O", 0.6698, 0.9415, 0.4825], ["O", 0.4736, 0.9921, 0.4191], ["Sr", 0.64, 0.9513, 0.7291], ["O", 0.816, 0.3343, 0.4127], ["Sr", 0.2957, 0.2805, 0.478], ["O", 0.5347, 0.0659, 0.5357], ["O", 0.7162, 0.2992, 0.528], ["O", 0.6709, 0.7352, 0.4145], ["Sr", 0.0538, 0.3909, 0.6193], ["Sr", 0.2472, 0.5715, 0.6447], ["O", 0.0536, 0.733, 0.9526], ["Sr", 0.0308, 0.0216, 0.9397], ["O", 0.2972, 0.0492, 0.4845], ["O", 0.8762, 0.8892, 0.9763], ["Sr", 0.7605, 0.9535, 0.9135], ["O", 0.3259, 0.0205, 0.6046], ["O", 0.2035, 0.6481, 0.7477], ["O", 0.8408, 0.3416, 0.633], ["O", 0.9176, 0.5792, 0.7296], ["O", 0.7651, 0.7457, 0.9072], ["O", 0.5563, 0.7076, 0.9618], ["O", 0.9737, 0.0746, 0.7938], ["O", 0.8384, 0.1406, 0.4714], ["Sr", 0.3387, 0.0677, 0.5465], ["O", 0.89, 0.3539, 0.975], ["Sr", 0.1215, 0.3303, 0.5416], ["Sr", 0.3556, 0.8182, 0.6017], ["Sr", 0.7624, 0.0125, 0.4348], ["Sr", 0.7511, 0.7207, 0.9633], ["Sr", 0.4887, 0.2802, 0.411], ["Sr", 0.5003, 0.0705, 0.4737], ["O", 0.7137, 0.5155, 0.4729], ["O", 0.1445, 0.6444, 0.3922], ["O", 0.4957, 0.7181, 0.4764], ["O", 0.5986, 0.8041, 0.6928], ["O", 0.0645, 0.4505, 0.4219], ["O", 0.5716, 0.9581, 0.8951], ["Sr", 0.2572, 0.4859, 0.4092], ["Sr", 0.6988, 0.7252, 0.4727], ["O", 0.2809, 0.2376, 0.4169], ["O", 0.684, 0.516, 0.6741], ["O", 0.6813, 0.0427, 0.9624], ["O", 0.1309, 0.7096, 0.4849], ["Sr", 0.137, 0.2615, 0.6839], ["O", 0.9666, 0.9618, 0.6545], ["Sr", 0.0648, 0.7695, 0.4319], ["O", 0.3135, 0.2639, 0.5443], ["O", 0.9804, 0.1975, 0.5499], ["Sr", 0.0115, 0.2661, 0.4273], ["O", 0.1814, 0.4138, 0.9074], ["Sr", 0.1029, 0.506, 0.4782], ["Sr", 0.475, 0.7899, 0.4226], ["O", 0.2829, 0.4279, 0.8368], ["O", 0.1957, 0.5167, 0.5368], ["Sr", 0.882, 0.1568, 0.6562], ["O", 0.3022, 0.4842, 0.4649], ["O", 0.0665, 0.0677, 0.4183], ["Sr", 0.7398, 0.5256, 0.4149], ["Sr", 0.4313, 0.9245, 0.7895], ["Sr", 0.0934, 0.5004, 0.726], ["O", 0.9623, 0.1958, 0.7108], ["O", 0.377, 0.3845, 0.3724], ["Sr", 0.9936, 0.3031, 0.911], ["Sr", 0.7773, 0.8932, 0.6334], ["Sr", 0.4833, 0.0588, 0.9369], ["O", 0.9317, 0.4796, 0.5605], ["O", 0.1573, 0.9592, 0.7383], ["Sr", 0.2939, 0.106, 0.7318], ["Sr", 0.1926, 0.8804, 0.5068], ["O", 0.6685, 0.0443, 0.6582], ["O", 0.9295, 0.7694, 0.5888], ["Sr", 0.5231, 0.293, 0.5407], ["O", 0.3985, 0.8908, 0.98], ["O", 0.2685, 0.8322, 0.4148], ["Sr", 0.6426, 0.3866, 0.6307], ["O", 0.7893, 0.0158, 0.5774], ["O", 0.3781, 0.3821, 0.9826], ["O", 0.6981, 0.7242, 0.533], ["Sr", 0.0811, 0.4415, 0.8494], ["O", 0.2307, 0.8074, 0.6581], ["Sr", 0.2648, 0.9593, 0.8816], ["Sr", 0.5381, 0.8544, 0.521], ["Sr", 0.9932, 0.0457, 0.5832], ["Sr", 0.5975, 0.0597, 0.597], ["Sr", 0.121, 0.9497, 0.7964], ["Sr", 0.2648, 0.2258, 0.851], ["Sr", 0.6335, 0.0329, 0.8459], ["Sr", 0.0209, 0.249, 0.7675], ["O", 0.5457, 0.247, 0.9541], ["Sr", 0.7424, 0.5147, 0.5318], ["O", 0.3454, 0.8186, 0.5412], ["O", 0.0876, 0.2101, 0.9582], ["O", 0.489, 0.5025, 0.5333], ["O", 0.2926, 0.0185, 0.8222], ["Sr", 0.3211, 0.6397, 0.5048], ["O", 0.6181, 0.9637, 0.7929], ["Sr", 0.9417, 0.8087, 0.8694]]}, "structure_after_r2scan": {"lattice_angstrom": [[12.219, 0.0, 0.0], [0.0, 12.219, 0.0], [0.0, 0.0, 41.121]], "sites_fractional": [["In", 0.9827, 0.9983, 0.3765], ["In", 0.2574, 0.2582, 0.3658], ["In", 0.9978, 0.5419, 0.3832], ["In", 0.236, 0.7567, 0.3673], ["In", 0.5304, 0.0212, 0.3732], ["In", 0.7464, 0.2471, 0.3737], ["In", 0.4944, 0.4934, 0.3655], ["In", 0.7943, 0.7554, 0.3856], ["As", 0.1098, 0.3829, 0.3376], ["As", 0.3809, 0.117, 0.3344], ["As", 0.1111, 0.8869, 0.3339], ["As", 0.3784, 0.6389, 0.3337], ["As", 0.6332, 0.3737, 0.3327], ["As", 0.8753, 0.1285, 0.3361], ["As", 0.6421, 0.8717, 0.3403], ["As", 0.872, 0.6276, 0.3363], ["In", 0.0028, 0.253, 0.2983], ["In", 0.2491, 0.999, 0.2972], ["In", 0.9967, 0.7477, 0.2977], ["In", 0.2471, 0.4967, 0.2997], ["In", 0.4998, 0.2499, 0.2973], ["In", 0.7483, 0.9992, 0.299], ["In", 0.512, 0.7631, 0.2987], ["In", 0.7551, 0.5042, 0.297], ["As", 0.125, 0.125, 0.26], ["As", 0.375, 0.375, 0.26], ["As", 0.125, 0.625, 0.26], ["As", 0.375, 0.875, 0.26], ["As", 0.625, 0.125, 0.26], ["As", 0.875, 0.375, 0.26], ["As", 0.625, 0.625, 0.26], ["As", 0.875, 0.875, 0.26], ["In", 0.0, 0.0, 0.2229], ["In", 0.25, 0.25, 0.2229], ["In", 0.0, 0.5, 0.2229], ["In", 0.25, 0.75, 0.2229], ["In", 0.5, 0.0, 0.2229], ["In", 0.75, 0.25, 0.2229], ["In", 0.5, 0.5, 0.2229], ["In", 0.75, 0.75, 0.2229], ["As", 0.125, 0.375, 0.1857], ["As", 0.375, 0.125, 0.1857], ["As", 0.125, 0.875, 0.1857], ["As", 0.375, 0.625, 0.1857], ["As", 0.625, 0.375, 0.1857], ["As", 0.875, 0.125, 0.1857], ["As", 0.625, 0.875, 0.1857], ["As", 0.875, 0.625, 0.1857], ["In", 0.0, 0.25, 0.1486], ["In", 0.25, 0.0, 0.1486], ["In", 0.0, 0.75, 0.1486], ["In", 0.25, 0.5, 0.1486], ["In", 0.5, 0.25, 0.1486], ["In", 0.75, 0.0, 0.1486], ["In", 0.5, 0.75, 0.1486], ["In", 0.75, 0.5, 0.1486], ["As", 0.125, 0.125, 0.1114], ["As", 0.375, 0.375, 0.1114], ["As", 0.125, 0.625, 0.1114], ["As", 0.375, 0.875, 0.1114], ["As", 0.625, 0.125, 0.1114], ["As", 0.875, 0.375, 0.1114], ["As", 0.625, 0.625, 0.1114], ["As", 0.875, 0.875, 0.1114], ["In", 0.001, 0.0, 0.0739], ["In", 0.2498, 0.2492, 0.0731], ["In", 0.0005, 0.5015, 0.0735], ["In", 0.2494, 0.7484, 0.0744], ["In", 0.4988, 0.0014, 0.0737], ["In", 0.7522, 0.2465, 0.0739], ["In", 0.5043, 0.499, 0.0739], ["In", 0.755, 0.7416, 0.0742], ["As", 0.1273, 0.3798, 0.0357], ["As", 0.3691, 0.1194, 0.0337], ["As", 0.1248, 0.8736, 0.036], ["As", 0.3794, 0.6284, 0.0376], ["As", 0.6299, 0.3708, 0.0352], ["As", 0.8786, 0.1243, 0.0348], ["As", 0.6279, 0.8695, 0.0394], ["As", 0.8787, 0.6228, 0.0324], ["In", 0.0041, 0.2551, 0.9985], ["In", 0.2598, 0.9772, 0.9958], ["In", 0.989, 0.7738, 0.9959], ["In", 0.2688, 0.4937, 0.0001], ["In", 0.4834, 0.2621, 0.9996], ["In", 0.7583, 0.9808, 0.0019], ["In", 0.486, 0.7725, 0.0012], ["In", 0.7851, 0.4599, 0.9977], ["O", 0.5347, 0.4752, 0.4139], ["O", 0.1637, 0.268, 0.7475], ["O", 0.0393, 0.5691, 0.6209], ["Sr", 0.0505, 0.5228, 0.9389], ["Sr", 0.1382, 0.9842, 0.6504], ["O", 0.7773, 0.9479, 0.856], ["Sr", 0.7355, 0.5385, 0.8969], ["Sr", 0.8221, 0.5472, 0.6186], ["Sr", 0.252, 0.0257, 0.4235], ["O", 0.3561, 0.6071, 0.6063], ["O", 0.512, 0.8372, 0.6122], ["Sr", 0.2321, 0.7873, 0.7188], ["O", 0.5174, 0.5416, 0.8986], ["Sr", 0.484, 0.9195, 0.6651], ["O", 0.2564, 0.1067, 0.6786], ["O", 0.246, 0.5623, 0.956], ["O", 0.997, 0.939, 0.5276], ["Sr", 0.9889, 0.7429, 0.6471], ["Sr", 0.3186, 0.5231, 0.8848], ["O", 0.0263, 0.1527, 0.6337], ["O", 0.3879, 0.9207, 0.7396], ["Sr", 0.989, 0.1086, 0.4966], ["Sr", 0.7125, 0.0748, 0.5225], ["Sr", 0.4905, 0.4903, 0.4746], ["O", 0.5013, 0.2614, 0.4706], ["Sr", 0.9837, 0.6304, 0.7778], ["O", 0.7859, 0.8515, 0.7419], ["Sr", 0.3043, 0.1939, 0.6243], ["O", 0.7858, 0.6959, 0.6549], ["O", 0.4909, 0.2274, 0.6011], ["Sr", 0.9303, 0.0763, 0.8561], ["O", 0.9575, 0.7775, 0.8158], ["O", 0.6339, 0.1391, 0.3954], ["O", 0.1966, 0.9604, 0.9505], ["Sr", 0.8225, 0.3947, 0.6944], ["O", 0.6405, 0.5213, 0.5993], ["Sr", 0.75, 0.679, 0.7113], ["O", 0.9236, 0.4787, 0.8934], ["O", 0.7154, 0.514, 0.9554], ["Sr", 0.8014, 0.8933, 0.7987], ["Sr", 0.7125, 0.2985, 0.4721], ["Sr", 0.8195, 0.2792, 0.5738], ["Sr", 0.228, 0.4327, 0.781], ["O", 0.8823, 0.891, 0.4026], ["O", 0.2183, 0.3696, 0.6175], ["O", 0.3183, 0.1291, 0.9002], ["Sr", 0.0236, 0.6105, 0.5663], ["Sr", 0.314, 0.446, 0.5713], ["O", 0.0205, 0.3984, 0.6779], ["Sr", 0.5138, 0.4981, 0.9536], ["Sr", 0.5123, 0.7448, 0.903], ["Sr", 0.9305, 0.9732, 0.7231], ["O", 0.0447, 0.2355, 0.8551], ["O", 0.0734, 0.2912, 0.4828], ["Sr", 0.5202, 0.6406, 0.574], ["Sr", 0.7321, 0.2137, 0.9524], ["O", 0.8976, 0.6437, 0.4139], ["Sr", 0.5786, 0.6422, 0.6526], ["Sr", 0.8304, 0.8358, 0.5481], ["O", 0.3137, 0.7432, 0.8939], ["Sr", 0.2393, 0.7563, 0.947], ["O", 0.0365, 0.4405, 0.7906], ["O", 0.8543, 0.1272, 0.9141], ["O", 0.0372, 0.9404, 0.8856], ["Sr", 0.258, 0.2631, 0.9392], ["O", 0.6399, 0.9288, 0.482], ["O", 0.4642, 0.9905, 0.4184], ["Sr", 0.5983, 0.9109, 0.7367], ["O", 0.8027, 0.3284, 0.4138], ["Sr", 0.2744, 0.2715, 0.4779], ["O", 0.5098, 0.0535, 0.5359], ["O", 0.6916, 0.2805, 0.5306], ["O", 0.6636, 0.732, 0.4164], ["Sr", 0.0216, 0.3577, 0.6228], ["Sr", 0.215, 0.5538, 0.6432], ["O", 0.038, 0.7142, 0.9525], ["Sr", 0.0114, 0.0094, 0.9408], ["O", 0.2752, 0.0366, 0.4836], ["O", 0.8681, 0.8801, 0.9756], ["Sr", 0.7419, 0.9429, 0.9139], ["O", 0.2588, 0.0078, 0.6019], ["O", 0.1695, 0.6228, 0.7491], ["O", 0.8036, 0.3194, 0.6341], ["O", 0.8849, 0.5499, 0.7311], ["O", 0.7519, 0.7326, 0.9066], ["O", 0.5471, 0.6978, 0.961], ["O", 0.9384, 0.047, 0.7944], ["O", 0.8122, 0.1261, 0.4721], ["Sr", 0.3113, 0.0582, 0.5464], ["O", 0.8883, 0.351, 0.9736], ["Sr", 0.0986, 0.322, 0.5414], ["Sr", 0.3138, 0.8075, 0.6014], ["Sr", 0.7383, 0.999, 0.435], ["Sr", 0.7422, 0.7112, 0.9627], ["Sr", 0.4799, 0.2726, 0.4124], ["Sr", 0.4779, 0.0613, 0.4751], ["O", 0.6972, 0.507, 0.4765], ["O", 0.1377, 0.6393, 0.3886], ["O", 0.4748, 0.7055, 0.4775], ["O", 0.5699, 0.7777, 0.6947], ["O", 0.058, 0.4445, 0.4198], ["O", 0.5516, 0.9425, 0.8971], ["Sr", 0.2508, 0.4865, 0.4103], ["Sr", 0.675, 0.717, 0.4765], ["O", 0.275, 0.2286, 0.4157], ["O", 0.6565, 0.485, 0.6773], ["O", 0.6691, 0.0329, 0.9633], ["O", 0.1231, 0.7034, 0.4796], ["Sr", 0.0917, 0.2246, 0.69], ["O", 0.9313, 0.9377, 0.6625], ["Sr", 0.0568, 0.765, 0.4288], ["O", 0.2887, 0.2538, 0.5388], ["O", 0.9664, 0.1836, 0.5503], ["Sr", 0.9978, 0.2621, 0.4273], ["O", 0.1634, 0.395, 0.9067], ["Sr", 0.0859, 0.5019, 0.4779], ["Sr", 0.4637, 0.7874, 0.4248], ["O", 0.262, 0.4103, 0.8364], ["O", 0.1632, 0.5121, 0.5362], ["Sr", 0.841, 0.1288, 0.6583], ["O", 0.286, 0.4744, 0.4662], ["O", 0.0561, 0.0664, 0.416], ["Sr", 0.7316, 0.52, 0.4195], ["Sr", 0.3912, 0.8884, 0.7954], ["Sr", 0.0607, 0.4747, 0.7269], ["O", 0.9127, 0.1821, 0.7149], ["O", 0.3694, 0.3833, 0.3728], ["Sr", 0.9803, 0.2867, 0.9103], ["Sr", 0.763, 0.8739, 0.6327], ["Sr", 0.4685, 0.0467, 0.9382], ["O", 0.892, 0.4611, 0.5648], ["O", 0.1212, 0.9367, 0.7401], ["Sr", 0.2642, 0.0773, 0.7349], ["Sr", 0.1663, 0.8706, 0.5066], ["O", 0.6466, 0.0235, 0.6541], ["O", 0.9175, 0.7695, 0.5927], ["Sr", 0.4974, 0.2759, 0.5421], ["O", 0.3887, 0.883, 0.9777], ["O", 0.2646, 0.8268, 0.4117], ["Sr", 0.608, 0.3614, 0.633], ["O", 0.7698, 0.0045, 0.5773], ["O", 0.3709, 0.374, 0.9818], ["O", 0.6708, 0.7158, 0.5357], ["Sr", 0.0612, 0.4275, 0.8497], ["O", 0.1935, 0.7793, 0.6592], ["Sr", 0.2408, 0.9452, 0.8842], ["Sr", 0.5116, 0.8454, 0.5234], ["Sr", 0.9827, 0.0293, 0.5828], ["Sr", 0.576, 0.0432, 0.5975], ["Sr", 0.0891, 0.9263, 0.7988], ["Sr", 0.2408, 0.2082, 0.8513], ["Sr", 0.6006, 0.0141, 0.8469], ["Sr", 0.9887, 0.2308, 0.7732], ["O", 0.5357, 0.2378, 0.9531], ["Sr", 0.7049, 0.5016, 0.5375], ["O", 0.3197, 0.812, 0.5404], ["O", 0.0774, 0.197, 0.9578], ["O", 0.4754, 0.4895, 0.535], ["O", 0.2605, 0.9985, 0.8249], ["Sr", 0.2985, 0.6338, 0.5062], ["O", 0.5799, 0.9235, 0.7976], ["Sr", 0.9223, 0.7872, 0.8726]]}, "definitions": "The barrier for holes is the channel's valence edge less the insulator's, and that for electrons is the insulator's conduction edge less the channel's. By our own rule, the glass's valence edge passes over one filled level for every 20 anions, which in oxides usually puts it 0.2 to 0.7 eV under the highest, and with nitrogen can put it further. Its conduction edge passes over up to as many empty levels that are spread over fewer than ten atoms.", "run_times": ["r²SCAN and HSE06 on the channel's crystal in our DFT code (8 atoms): 52 s on 16 vCPUs (AMD EPYC).", "melt, quench and vibrations of the glass with PET-MAD, 6 runs (100 atoms): 852 to 1,405 s each on 4 vCPUs (AMD EPYC, Intel Xeon).", "r²SCAN relaxation of the glass in our DFT code, 6 runs (100 atoms): 129 to 1,080 s each on 16 vCPUs (AMD EPYC, Intel Xeon).", "levels of the glass in our DFT code, once with HSE06 and twice with dielectric-dependent PBE0, 6 runs (100 atoms): 289 to 394 s each on 16 vCPUs (AMD EPYC, Intel Xeon).", "melt and quench of the insulator on the channel with PET-MAD, 10 runs (250 atoms): 715 to 1,162 s each on 16 vCPUs (AMD EPYC, Intel Xeon).", "r²SCAN relaxation of the stack in our DFT code, 10 runs (250 atoms): 519 to 1,511 s each on 16 vCPUs (Intel Xeon)."]}